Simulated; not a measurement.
{"formula": "Mg3Ag2In", "space_group": "P4/mmm", "property": "relaxed structure and formation energy", "method": {"name": "r²SCAN", "program": "dft", "known_error": "On alloys and other crystals with few anions or none in our tests, it missed measured formation enthalpies by 0.05 eV per atom and volumes by 1.5% on average. Its competing phases and elements may have used any of our builds. Put on one zero, their energies agreed within 0.13 meV per atom in nine of ten, but about one magnetic run in fifty ended in another state."}, "notes": ["The hull is built from a list of measured and predicted phases of these elements, in the same method. Most of those were relaxed by a learned potential and then loosely by DFT, which in a few left the potential's cell as it was.", "In our tests the cohesive energies of 22 transition metals missed by 0.4 eV per atom on average, and a compound carries its elements' errors in proportion.", "The states at the Fermi level are averaged over about 0.1 eV.", "A label such as Mg1 counts that element's sites, in the structure's order.", "The formation energy is relative to hcp Mg, fcc Ag and tetragonal In.", "Our list of phases has no other structure of this formula, so none was compared."], "structure": {"cell": {"a": 3.31, "c": 10.693}, "sites": [["Mg", "1a", 0, 0, 0], ["Mg", "2g", 0, 0, 0.3073], ["Ag", "2h", 0.5, 0.5, 0.1529], ["In", "1d", 0.5, 0.5, 0.5]], "relaxed_in": "r²SCAN", "before_relaxation": {"source": "a calculated one from the Alexandria database", "space_group": "P4/mmm", "cell": {"a": 3.444, "c": 10.128}, "sites": [["Mg", "1a", 0, 0, 0], ["Mg", "2g", 0, 0, 0.3121], ["Ag", "2h", 0.5, 0.5, 0.157], ["In", "1d", 0.5, 0.5, 0.5]]}}, "values": {"formation_energy_eV_per_atom": -0.179, "energy_above_hull_meV_per_atom": 6, "cohesive_energy_eV_per_atom": 2.39, "band_gap_eV": 0.0, "states_at_fermi_level_per_eV_per_atom": 0.3, "unenhanced_sommerfeld_coefficient_mJ_per_K2_per_mol_of_atoms": 0.71, "density_g_per_cm3": 5.72, "volume_Å3_per_atom": 19.52, "magnetic_order": "none", "dimensions_of_bonding": 3, "is_polar": false, "nearest_neighbours_Å": {"Mg–Ag": 2.86, "Mg–In": 3.12}, "neighbours": {"Mg1": "8 Ag at 2.86 Å and 6 Mg (2 at 3.29 and 4 at 3.31 Å)", "Mg2": "4 Ag at 2.86 Å, 4 In at 3.12 Å and 5 Mg (1 at 3.29 and 4 at 3.31 Å)", "Ag": "8 Mg at 2.86 Å and 5 Ag (1 at 3.27 and 4 at 3.31 Å)", "In": "8 Mg at 3.12 Å and 4 In at 3.31 Å"}, "shortest_distances_of_other_pairs_Å": {"Ag–In": 3.71}, "lowest_mixture_of_other_formulas": [{"formula": "MgAg", "space_group": "Pm-3m", "share_of_atoms": 0.667, "formation_energy_eV_per_atom": -0.211, "structure_is_from": "the Materials Project"}, {"formula": "MgIn", "space_group": "P4/mmm", "share_of_atoms": 0.333, "formation_energy_eV_per_atom": -0.136, "structure_is_from": "the Materials Project"}], "energy_above_that_mixture_meV_per_atom": 6}, "notes_on_the_results": {"notes": ["DFT reaches this structure both by itself and after a learned potential has taken the relaxation's first steps. No distortion of lower symmetry was looked for, except any that an order of spins or orbitals brings, so the crystal may be unstable against one.", "No lower state came from starting with parallel spins."]}, "run_times": {"relaxation_and_ground_state": ["The learned potential PET-MAD, first guess at the structure, which DFT may not use (6 atoms): 16 s on 4 vCPUs (AMD EPYC).", "r²SCAN single point, 6 runs (6 atoms): from 7 s (100 k-points, spin-polarised) to 13 s (726 k-points) on 4 vCPUs (AMD EPYC), summing to 61 s.", "r²SCAN relaxation, 4 runs (6 atoms): from 8 s (128 k-points, 4 steps) to 18 s (324 k-points, 8 steps) on 4 vCPUs (AMD EPYC), summing to 45 s.", "r²SCAN single point with band energies (6 atoms, 392 k-points, bands at 198 k-points): 17 s on 4 vCPUs (AMD EPYC).", "Together these used 9.3 vCPU-minutes."]}}